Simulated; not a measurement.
{"formula": "NaInMo2O8", "space_group": "P-1", "property": "band gap under pressure", "method": {"name": "r²SCAN, from cells of slightly less and more volume with the shape and atoms relaxed, at 0 K", "program": "dft", "known_error": "In our tests of r²SCAN on nine mostly stiff crystals without moments, the gap's dE/d ln V was on average 1.0 eV from the measured one and its dE/dP 7 meV per GPa, though a soft crystal's error per GPa can be many times that."}, "notes": ["The remaining notes are on the crystal's structure and ground state.", "In a wide-gap oxide of Ti, V, Nb, Ta, Mo or W, the gap in r²SCAN is typically 0 to 15% below the measured edge of absorption, by our tests."], "caution": "Some of these results are doubtful; see the notes after them.", "values": {"gap_slope_with_pressure_meV_per_GPa": null, "gap_slope_with_log_volume_eV": null, "least_direct_gap_slope_with_log_volume_eV": null, "hydrostatic_bulk_modulus_GPa": null}, "structure": {"cell": {"a": 7.142, "b": 7.149, "c": 15, "alpha": 91.97, "beta": 92.95, "gamma": 99.13}, "sites": [["Na", "2i", 0.0225, 0.1698, 0.3618], ["Na", "2i", 0.4549, 0.813, 0.8683], ["In", "2i", 0.1733, 0.8083, 0.114], ["In", "2i", 0.3128, 0.2173, 0.5849], ["Mo", "2i", 0.0233, 0.2628, 0.1174], ["Mo", "2i", 0.1612, 0.7282, 0.3616], ["Mo", "2i", 0.3413, 0.2747, 0.8451], ["Mo", "2i", 0.4566, 0.7459, 0.6124], ["O", "2i", 0.0097, 0.1662, 0.5778], ["O", "2i", 0.0972, 0.7957, 0.788], ["O", "2i", 0.0862, 0.4896, 0.3461], ["O", "2i", 0.1229, 0.1796, 0.8899], ["O", "2i", 0.1297, 0.5053, 0.1245], ["O", "2i", 0.1551, 0.777, 0.9721], ["O", "2i", 0.1837, 0.8372, 0.2572], ["O", "2i", 0.203, 0.1165, 0.105], ["O", "2i", 0.298, 0.9172, 0.6027], ["O", "2i", 0.318, 0.2653, 0.7269], ["O", "2i", 0.3238, 0.1892, 0.4419], ["O", "2i", 0.3361, 0.518, 0.5759], ["O", "2i", 0.3867, 0.7652, 0.4214], ["O", "2i", 0.4016, 0.5045, 0.8845], ["O", "2i", 0.4766, 0.8573, 0.1171], ["O", "2i", 0.4749, 0.2607, 0.277]], "relaxed_in": "r²SCAN", "starting_structure": "a calculated one from the Materials Project"}, "ground_state": {"method": "r²SCAN", "program": "dft", "energy_above_hull_meV_per_atom": 0, "band_gap_eV": 4.19, "magnetic_order": "none"}, "notes_on_the_results": {"notes": ["Under pressure the structure rearranges, with atoms moving by up to 0.17 Å, so the numbers that follow may be far off, and don't count as results. With 2% less and more volume (steps of 0.02 in ln V), and the shape and atoms relaxed, the pressure changes by +0.64 and −0.48 GPa, which is a bulk modulus of 27.9 GPa. Each 1% of volume changes a by −0.02%, b by 0.08% and c by 0.94%, and the angles too. The r²SCAN gap changes by −17 meV when squeezed and by +6 meV when stretched. Those make no single slope. The squeezed side alone gives a dE/d ln V of 0.84 eV and the stretched side 0.31, and neither counts as a result. The least direct gap changes by −12 meV when squeezed and by −5 meV when stretched. Those make no single slope. The squeezed side alone gives a dE/d ln V of 0.59 eV and the stretched side −0.25, and neither counts as a result."]}, "run_times": {"this_property": ["r²SCAN relaxation in a fixed cell, 9 runs (48 atoms, 60 k-points): from 49 s to 3.7 min (both of those: 5 steps) on 16 vCPUs, summing to 20 min.", "r²SCAN single point with band energies, 3 runs (48 atoms, 16 k-points, bands at 38 k-points): 37 to 49 s each on 16 vCPUs (Intel Xeon), summing to 2.2 min.", "Together these used 5.9 vCPU-hours."]}}